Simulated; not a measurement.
{"formula": "C14H34B18CoOS4", "space_group": "P1", "property": "relaxed structure and formation energy", "method": {"name": "r²SCAN+rVV10", "program": "dft", "known_error": "On molecular and organic crystals with hydrogen in our tests, none with a Hubbard U, it put 14 formation energies 0.1 eV per atom below their measured enthalpies, and made volumes 5% too small, on average. Its competing phases and elements may have used any of our builds. Put on one zero, their energies agreed within 0.13 meV per atom in nine of ten, but about one magnetic run in fifty ended in another state."}, "notes": ["The hull is built from a list of measured and predicted phases of these elements, in the same method. Most of those were relaxed by a learned potential and then loosely by DFT, which in a few left the potential's cell as it was.", "In our tests the cohesive energies of 22 transition metals missed by 0.4 eV per atom on average, and a compound carries its elements' errors in proportion.", "The formation energy leaves out zero-point energy, which matters with so much hydrogen.", "The cohesive energy is relative to free atoms, and not to free molecules.", "An organic compound can lie far above the hull and still keep, since its bonds change only over high barriers.", "The groups are judged by their atoms' distances, and leave out bonds to metals.", "A label such as H1 counts that element's sites, in the structure's order.", "Our list of phases has no other structure of this formula, so none was compared.", "r²SCAN+rVV10 can choose the wrong magnetic order, or give one to a crystal that really has none."], "caution": "Some of these results are doubtful; see the notes after them.", "values": {"formation_energy_eV_per_atom": -0.114, "energy_above_hull_meV_per_atom": 202, "cohesive_energy_eV_per_atom": 4.57, "band_gap_eV": 0.28, "gap_is_direct": false, "least_direct_gap_eV": 1.18, "density_g_per_cm3": 1.48, "volume_Å3_per_atom": 9.36, "magnetic_order": "ferromagnetic", "kind_of_order_is_decided_in_this_method": false, "net_moment_μB_per_formula_unit": 1.0, "covalent_groups_of_non_metals_per_formula_unit": {"C2H11B9": 1, "C2H11B9O": 1, "C10H12S4": 1}, "dimensions_of_bonding": 0, "is_polar": true, "nearest_neighbours_Å": {"H–O": 0.96, "H–C": 1.08, "H–B": 1.18, "C–C": 1.36, "B–O": 1.41, "C–S": 1.72, "Co–C": 2.02}, "neighbours": {"Co": "4 C (2 at 2.02 and 2 at 2.04 Å) and 6 B at 2.06 to 2.11 Å", "H1, H2, H4, H5, H8, H14, H15, H21, H22, H24, H27, H28, H29, H30, H32, H33 and H34": "1 B at 1.18 to 1.19 Å", "H3, H6, H7, H9, H10, H11, H12, H13, H16, H17, H18, H20, H23, H25, H26 and H31": "1 C at 1.08 to 1.09 Å", "H19": "1 O at 0.96 Å, facing 1 S at 3.04 Å (O–H···S 122°, beyond van der Waals contact)", "B1, B5, B9, B11, B13 and B16": "1 H at 1.19 Å and 5 B at 1.76 to 1.81 Å", "B2, B3, B7 and B18": "1 H at 1.19 Å, 1 C at 1.68 to 1.69 Å and 4 B at 1.75 to 1.79 Å", "B4, B14, B15 and B17": "1 H at 1.19 Å, 1 C at 1.69 to 1.70 Å, 3 B at 1.77 to 1.83 Å and 1 Co at 2.06 to 2.09 Å", "B6 and B8": "1 H at 1.18 Å, 2 C at 1.71 to 1.72 Å and 3 B at 1.75 to 1.77 Å", "B10": "1 O at 1.41 Å, 4 B at 1.80 to 1.83 Å and 1 Co at 2.11 Å", "B12": "1 H at 1.19 Å, 4 B (3 at 1.79 and 1 at 1.80 Å) and 1 Co at 2.10 Å", "C1, C2, C3 and C4": "1 H at 1.08 to 1.09 Å, 1 C at 1.61 to 1.62 Å, 3 B at 1.68 to 1.72 Å and 1 Co at 2.02 to 2.04 Å", "C5, C7, C12 and C14": "3 H at 1.09 Å and 1 C at 1.49 Å", "C6, C8, C11 and C13": "2 C at 1.36 to 1.49 Å (127 to 128° apart) and 1 S at 1.73 to 1.74 Å", "C9 and C10": "1 C at 1.39 Å and 2 S at 1.72 Å", "O": "1 H at 0.96 Å and 1 B at 1.41 Å", "S1, S2, S3 and S4": "2 C at 1.72 to 1.74 Å (96 to 97° apart)"}, "lowest_mixture_of_other_formulas": [{"formula": "CH4", "space_group": "I-43m", "share_of_atoms": 0.59, "formation_energy_eV_per_atom": -0.258, "structure_is_from": "the Materials Project"}, {"formula": "B6S", "space_group": "Pmna", "share_of_atoms": 0.24, "formation_energy_eV_per_atom": -0.316, "structure_is_from": "our own calculations"}, {"formula": "C", "share_of_atoms": 0.076}, {"formula": "BS", "space_group": "C2/m", "share_of_atoms": 0.043, "formation_energy_eV_per_atom": -0.489, "structure_is_from": "our own calculations"}, {"formula": "CoB", "space_group": "Pnma", "share_of_atoms": 0.028, "formation_energy_eV_per_atom": -0.302, "structure_is_from": "the Materials Project"}, {"formula": "B2O3", "space_group": "Cmc2_1", "share_of_atoms": 0.023, "formation_energy_eV_per_atom": -2.582, "structure_is_from": "the Materials Project"}], "energy_above_that_mixture_meV_per_atom": 202}, "structure": {"cell": {"a": 6.908, "b": 9.574, "c": 10.955, "alpha": 73.13, "beta": 84.73, "gamma": 76.43}, "sites": [["Co", "1a", -0.0021, -0.0002, 0.0018], ["H", "1a", 0.0238, 0.2077, 0.2909], ["H", "1a", 0.0646, 0.3073, 0.639], ["H", "1a", 0.1079, 0.6076, 0.6002], ["H", "1a", 0.1464, 0.6942, 0.1027], ["H", "1a", 0.1613, 0.8875, 0.4674], ["H", "1a", 0.1726, 0.1859, 0.0516], ["H", "1a", 0.2357, 0.8285, 0.883], ["H", "1a", 0.2853, 0.9946, 0.6444], ["H", "1a", 0.243, 0.3062, 0.4447], ["H", "1a", 0.2725, 0.1025, 0.847], ["H", "1a", 0.2872, 0.4423, 0.6008], ["H", "1a", 0.3239, 0.6173, 0.5022], ["H", "1a", 0.3778, 0.9238, 0.049], ["H", "1a", 0.4093, 0.7128, 0.2851], ["H", "1a", 0.4261, 0.0308, 0.2408], ["H", "1a", 0.3987, 0.1462, 0.4128], ["H", "1a", 0.4887, 0.2416, 0.5031], ["H", "1a", 0.5141, 0.7645, 0.4895], ["H", "1a", 0.5583, 0.1117, 0.0524], ["H", "1a", 0.6212, 0.8482, 0.5824], ["H", "1a", 0.5762, 0.9821, 0.7461], ["H", "1a", 0.6192, 0.3033, 0.7019], ["H", "1a", 0.677, 0.3899, 0.4876], ["H", "1a", 0.7069, 0.8625, 0.1626], ["H", "1a", 0.7263, 0.5593, 0.384], ["H", "1a", 0.7572, 0.6836, 0.5485], ["H", "1a", 0.7348, 0.9912, 0.3753], ["H", "1a", 0.7516, 0.2036, 0.1143], ["H", "1a", 0.8399, 0.7772, 0.96], ["H", "1a", 0.8542, 0.1128, 0.5342], ["H", "1a", 0.8922, 0.3875, 0.3877], ["H", "1a", 0.9118, 0.3082, 0.8908], ["H", "1a", 0.9803, 0.6775, 0.3715], ["H", "1a", 0.9962, 0.7924, 0.7089], ["B", "1a", 0.0141, 0.7909, 0.3018], ["B", "1a", 0.0023, 0.2024, 0.701], ["B", "1a", 0.0379, 0.0953, 0.262], ["B", "1a", 0.1001, 0.8008, 0.1426], ["B", "1a", 0.1211, 0.911, 0.359], ["B", "1a", 0.1319, 0.0219, 0.6994], ["B", "1a", 0.2617, 0.807, 0.2584], ["B", "1a", 0.2763, 0.9931, 0.2357], ["B", "1a", 0.7257, 0.011, 0.7684], ["B", "1a", 0.7283, 0.0823, 0.903], ["B", "1a", 0.7512, 0.1984, 0.7421], ["B", "1a", 0.8556, 0.9007, 0.1723], ["B", "1a", 0.8729, 0.9712, 0.3043], ["B", "1a", 0.8701, 0.8955, 0.901], ["B", "1a", 0.8743, 0.0912, 0.1472], ["B", "1a", 0.8853, 0.0885, 0.6441], ["B", "1a", 0.9109, 0.1992, 0.8594], ["B", "1a", 0.9623, 0.9037, 0.7419], ["C", "1a", 0.1046, 0.9165, 0.8533], ["C", "1a", 0.1192, 0.0908, 0.1128], ["C", "1a", 0.1275, 0.0867, 0.8305], ["C", "1a", 0.2454, 0.9274, 0.1105], ["C", "1a", 0.2676, 0.5606, 0.5948], ["C", "1a", 0.374, 0.5773, 0.7], ["C", "1a", 0.3968, 0.2568, 0.4227], ["C", "1a", 0.4734, 0.3514, 0.3031], ["C", "1a", 0.4826, 0.5272, 0.9303], ["C", "1a", 0.5046, 0.4785, 0.0617], ["C", "1a", 0.5224, 0.6514, 0.6894], ["C", "1a", 0.6078, 0.7414, 0.5709], ["C", "1a", 0.6211, 0.4264, 0.2906], ["C", "1a", 0.7348, 0.4412, 0.3936], ["O", "1a", 0.5417, 0.1159, 0.965], ["S", "1a", 0.3079, 0.4844, 0.8536], ["S", "1a", 0.3598, 0.3687, 0.1626], ["S", "1a", 0.6277, 0.6387, 0.8311], ["S", "1a", 0.68, 0.523, 0.1365]], "relaxed_in": "r²SCAN+rVV10", "before_relaxation": {"source": "a measured one from the Crystallography Open Database", "space_group": "P1", "cell": {"a": 6.99, "b": 9.805, "c": 11.308, "alpha": 71.83, "beta": 84.73, "gamma": 76.73}, "sites": [["Co", "1a", 0, 0, 0], ["H", "1a", 0.0191, 0.1923, 0.2853], ["H", "1a", 0.0569, 0.2913, 0.6347], ["H", "1a", 0.1201, 0.595, 0.6248], ["H", "1a", 0.1206, 0.706, 0.1141], ["H", "1a", 0.1459, 0.8965, 0.4496], ["H", "1a", 0.1637, 0.1926, 0.0443], ["H", "1a", 0.2282, 0.819, 0.8955], ["H", "1a", 0.2657, 0.9953, 0.6471], ["H", "1a", 0.2681, 0.3039, 0.4278], ["H", "1a", 0.2713, 0.108, 0.8503], ["H", "1a", 0.2851, 0.4637, 0.6077], ["H", "1a", 0.2963, 0.6254, 0.5312], ["H", "1a", 0.3756, 0.9096, 0.0495], ["H", "1a", 0.378, 0.721, 0.2989], ["H", "1a", 0.4078, 0.026, 0.2469], ["H", "1a", 0.4262, 0.1659, 0.4171], ["H", "1a", 0.4754, 0.2696, 0.4857], ["H", "1a", 0.5292, 0.737, 0.5096], ["H", "1a", 0.5512, 0.0614, 0.0292], ["H", "1a", 0.5901, 0.8335, 0.5812], ["H", "1a", 0.598, 0.9813, 0.7493], ["H", "1a", 0.6422, 0.2891, 0.7026], ["H", "1a", 0.6987, 0.3874, 0.4611], ["H", "1a", 0.7225, 0.8756, 0.1537], ["H", "1a", 0.7354, 0.5394, 0.3751], ["H", "1a", 0.7379, 0.6921, 0.5679], ["H", "1a", 0.7426, 0.9942, 0.3586], ["H", "1a", 0.7553, 0.1858, 0.1017], ["H", "1a", 0.8296, 0.7977, 0.9679], ["H", "1a", 0.8619, 0.1058, 0.5506], ["H", "1a", 0.8815, 0.3938, 0.3698], ["H", "1a", 0.9028, 0.2914, 0.8858], ["H", "1a", 0.9703, 0.6982, 0.3628], ["H", "1a", 0.9872, 0.8008, 0.7194], ["B", "1a", 0.0078, 0.7988, 0.2982], ["B", "1a", 0.0098, 0.1952, 0.7006], ["B", "1a", 0.0375, 0.0959, 0.2518], ["B", "1a", 0.0966, 0.804, 0.1459], ["B", "1a", 0.1151, 0.9181, 0.351], ["B", "1a", 0.1362, 0.0161, 0.7071], ["B", "1a", 0.254, 0.8119, 0.2599], ["B", "1a", 0.2727, 0.9961, 0.2298], ["B", "1a", 0.7331, 0.0076, 0.7707], ["B", "1a", 0.7365, 0.0791, 0.8974], ["B", "1a", 0.7597, 0.1929, 0.7418], ["B", "1a", 0.8578, 0.9067, 0.1687], ["B", "1a", 0.8697, 0.9773, 0.2959], ["B", "1a", 0.873, 0.8966, 0.9042], ["B", "1a", 0.8775, 0.0924, 0.1385], ["B", "1a", 0.894, 0.0825, 0.6492], ["B", "1a", 0.9164, 0.1937, 0.8548], ["B", "1a", 0.9676, 0.8983, 0.7514], ["C", "1a", 0.107, 0.9133, 0.8589], ["C", "1a", 0.1208, 0.0929, 0.1068], ["C", "1a", 0.1335, 0.0827, 0.832], ["C", "1a", 0.2459, 0.9273, 0.1101], ["C", "1a", 0.2582, 0.5635, 0.6097], ["C", "1a", 0.3717, 0.5734, 0.7113], ["C", "1a", 0.4059, 0.2659, 0.4178], ["C", "1a", 0.4813, 0.3569, 0.2971], ["C", "1a", 0.4847, 0.5252, 0.9335], ["C", "1a", 0.5079, 0.4785, 0.062], ["C", "1a", 0.5218, 0.6457, 0.6972], ["C", "1a", 0.6019, 0.7351, 0.5783], ["C", "1a", 0.6272, 0.4285, 0.2822], ["C", "1a", 0.7463, 0.4381, 0.3808], ["O", "1a", 0.5503, 0.1159, 0.9575], ["S", "1a", 0.3107, 0.4831, 0.8623], ["S", "1a", 0.365, 0.3732, 0.1612], ["S", "1a", 0.6283, 0.6345, 0.8325], ["S", "1a", 0.682, 0.5251, 0.1312]]}}, "measured": ["Measured at an unlisted temperature: a = 6.990 Å, b = 9.805 Å, c = 11.308 Å, α = 71.83°, β = 84.73° and γ = 76.73° (Inorganic Chemistry, 2011; COD 4324196). The relaxed volume is 6.0% smaller. In the measured cell, the relaxed fractional coordinates put every atom but H within 0.20 Å of its measured place, and every H within 0.64 Å. A measured place of H is often rough, above all where it was found with X-rays, which hardly see H and put it too near the atom that it is bonded to."], "notes_on_the_results": {"notes": ["DFT reaches this structure both by itself and after a learned potential has taken the relaxation's first steps. No distortion of lower symmetry was looked for, except any that an order of spins or orbitals brings, so the crystal may be unstable against one.", "Its moments are too faint for the states to be ranked, so the kind of order isn't decided.", "Its volume ends 6% smaller than in the measured structure from which it began. The calculation leaves out thermal and zero-point expansion.", "The strongest bonds, judged by their lengths, form separate CoH₂₂B₁₈C₄O and C₁₀H₁₂S₄ groups, and the shortest contact between those is H–H at 2.17 Å. Between atoms other than H it is C–O at 3.07 Å.", "The formation energy is relative to ferromagnetic fcc Co (lower in r²SCAN+rVV10 than its usual form), H₂ molecules, α-rhombohedral B, graphite, O₂ molecules and orthorhombic S₈.", "The band gap runs from the top of the valence bands at the zone-boundary point k = (0, 0, 0.5) in the majority spin to the bottom of the conduction bands at the zone-boundary point k = (0.5, 0.5, 0) in the other. The least direct gap within one spin lies at the zone-boundary point k = (0.5, 0, 0.5). Here k is in the reciprocal axes of the conventional cell.", "In r²SCAN+rVV10, a gap as narrow as this crystal's is often half the real one, or less."]}, "run_times": {"relaxation_and_ground_state": ["The learned potential PET-OMat, first guess at the structure, which DFT may not use (72 atoms): 53 s on 4 vCPUs (Intel Xeon).", "r²SCAN+rVV10 single point, 27 runs: from 25 s (72 atoms, 36 k-points, light settings) to 2.1 min (72 atoms, 96 k-points, spin-polarised) on 16 vCPUs (AMD EPYC), summing to 27 min.", "r²SCAN+rVV10 relaxation, 4 runs (72 atoms, spin-polarised): from 45 s (36 k-points, 2 steps) to 6.1 min (72 k-points, 2 steps) on 16 vCPUs, summing to 10 min.", "r²SCAN+rVV10 single point with band energies, 2 runs (72 atoms, 72 k-points, spin-polarised): 2.3 min (bands at 22 k-points) and 3.9 min (bands at 102 k-points) on 16 vCPUs (AMD EPYC).", "Together these used 12 vCPU-hours."]}}